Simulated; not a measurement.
{"formula": "Mg3Ag4In2", "space_group": "P-3m1", "property": "plasma frequency and Fermi velocity", "method": {"name": "r²SCAN", "program": "The DFT code and BoltzTraP2 26.3.1", "known_error": "In our tests on 28 metals, its plasma frequencies missed the measured ones by 13% in the median and were mostly too high, most of all in the magnets Fe and FeSn, at 1.7 and 2.6 times the measured."}, "notes": ["BoltzTraP2 interpolated the bands from 377 irreducible k-points. The sums over the Fermi surface are at 300 K, without spin–orbit coupling. The plasma frequency is Drude's, unscreened. All electrons are taken to have one mean free path λ, which isn't calculated. Correlations that make electrons heavier are left out."], "structure": {"cell": {"a": 4.738, "c": 8.77}, "sites": [["Mg", "1a", 0, 0, 0], ["Mg", "2d", "1/3", "2/3", 0.4241], ["Ag", "2c", 0, 0, 0.34], ["Ag", "2d", "1/3", "2/3", 0.1022], ["In", "2d", "1/3", "2/3", 0.7752]], "relaxed_in": "r²SCAN", "starting_structure": "a calculated one from the Alexandria database"}, "values": {"plasma_frequency_eV": 6.66, "rms_fermi_velocity_1e5_m_per_s": 12.8, "resistivity_times_mean_free_path_1e-16_ohm_m2": 14.5, "lowest_plasma_frequency_eV": 5.85, "highest_plasma_frequency_eV": 7.04, "resistivity_times_mean_free_path_along_best_axis_1e-16_ohm_m2": 13.2, "resistivity_times_mean_free_path_along_worst_axis_1e-16_ohm_m2": 18.1}, "ground_state": {"method": "r²SCAN", "program": "dft", "energy_above_hull_meV_per_atom": 20, "magnetic_order": "none"}, "notes_on_the_results": {"notes": ["The plasma frequency is 7.04 eV in the ab plane and 5.85 along c, with a root mean square of 6.66. On their own k-mesh, these sums have 0.20 states per eV and atom at the Fermi level.", "The resistivity times λ is 13.2 × 10⁻¹⁶ Ω m² in the ab plane and 18.1 along c, with a harmonic mean of 14.5."]}, "run_times": {"this_property": ["r²SCAN single point with band energies (9 atoms, 375 k-points, bands at 69 k-points): 16 s on 4 vCPUs (AMD EPYC).", "r²SCAN single point with band energies, 4 runs (9 atoms, 375 k-points): from 10 s (bands at 161 k-points) to 14 s (bands at 320 k-points) on 16 vCPUs, summing to 50 s.", "BoltzTraP2, band interpolation and Boltzmann transport, 3 runs (9 atoms, 7 bands): from 15 s (69 irreducible k-points) to 19 s (377 irreducible k-points) on 4 vCPUs (Intel Xeon), summing to 49 s.", "Together these used 18 vCPU-minutes."]}}